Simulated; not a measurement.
{"formula": "HfZrAu2Ga2", "space_group": "P-6m2", "property": "optical response and colour of a metal", "method": {"name": "r²SCAN", "program": "dft", "known_error": "In our tests on 21 metals, its reflectance near 633 nm missed the measured one by 4 percentage points in the median, but by 19 to 28 in copper, TiN and AuAl₂, and in an earlier test by 38 in VN."}, "notes": ["The spectrum is that of independent particles, without local fields or spin–orbit coupling. The free electrons' damping isn't calculated, but taken as 0.1 eV. The transitions between bands are smeared by 0.1 eV, and their lifetimes, which would smooth peaks and dips, are left out.", "A reflectance is a flat surface's at normal incidence, and the colour is that of its mirror reflection in daylight. They and ε are means over polarisations. The film is free-standing and has that mean ε, and the sunlight is AM1.5G. The sphere is far smaller than the wavelength, and a value for a range is a mean over photon energy.", "r²SCAN puts the filled d bands of Au too high, so any transitions from them begin too low, in a true metal by some tenths of an eV.", "The lowest plasmon is taken as the first energy at which ε₁ rises through zero with an ε₂ under 2, or under 5 if that zero is sharp. The strongest peak of energy loss can lie far higher. Over 8 eV ε₁ often grazes zero, so the plasmon can be many eV wide, and another zero could have counted. Its energy hasn't been tested against measurement."], "structure": {"cell": {"a": 4.322, "c": 6.802}, "sites": [["Hf", "1a", 0, 0, 0], ["Zr", "1b", 0, 0, 0.5], ["Au", "2h", "1/3", "2/3", 0.2085], ["Ga", "2i", "2/3", "1/3", 0.2898]], "relaxed_in": "r²SCAN", "starting_structure": "a calculated one, made by putting other elements into a structure from the Materials Project or the Crystallography Open Database and relaxing it with the learned potential PET-OMat"}, "values": {"unscreened_plasma_energy_of_free_electrons_eV": 2.24, "least_unscreened_plasma_energy_over_polarisations_eV": 1.9, "polarisation_of_plasmon_and_onset": "across c", "lowest_plasmon_eV": 14.05, "interband_onset_eV": null, "reflectance_percent": {"450 nm": 52, "550 nm": 54, "633 nm": 54, "650 nm": 53}, "permittivity_at_633_nm": {"ε1": 15, "ε2": 27}, "interband_ε2": {"0.5 eV": 0.07, "0.75 eV": 5.5, "1 eV": 25, "1.25 eV": 27, "1.5 eV": 19, "2 eV": 28, "3 eV": 15, "5 eV": 9.1}, "colour_CIELAB": {"L*": 79, "a*": -1, "b*": 1, "C*": 2}, "sunlight_absorbed_by_an_opaque_piece_percent": 48, "daylight_through_a_10_nm_film_percent": 17, "width_of_hyperbolic_range_eV": 0.0, "absorption_of_a_small_sphere_in_water_um2_per_um3": {"400 to 700 nm": 11, "700 to 1350 nm": 3.3}, "mean_interband_ε2_from_800_to_2500_nm": 17}, "ground_state": {"method": "r²SCAN", "program": "dft", "energy_above_hull_meV_per_atom": 0, "magnetic_order": "none"}, "notes_on_the_results": {"notes": ["The free electrons' plasma energy is 2.24 eV (2.4 across c and 1.9 along c). The plasmon is given for light polarised across c, where the crystal conducts best. That polarisation's ε₁ first rises through zero at 0.44 eV, but with an ε₂ of 6.9 that is too damped to count as a plasmon. The lowest zero that is sharp, or has little loss, is the plasmon at 14.05 eV.", "Up to 8 eV, the mean ε₂ of the transitions between bands has local peaks of 33 at 1.2 eV, 28 at 2.0 eV, 14 at 4.2 eV and 13 at 5.7 eV. For light polarised across c, the ε₂ of the transitions between bands is already over 1 at 0.3 eV, the lowest energy that is looked at, so no onset is given. But it falls under 1 higher up. Counting only energies below 5 eV, it stays there longest from 0.42 eV, and that stretch ends at 0.64 eV. A clear window, in which it stays under 1 just above the plasmon, is looked for only where the plasmon lies under 5 eV.", "At 633 nm, depending on the polarisation, it reflects 51% across c and 58% along c, a contrast of 7 points.", "Between 0.5 and 5 eV, a small sphere of it in water absorbs with its most prominent peak at 4.98 eV, where its cross-section for each volume is 52 μm² per μm³ and ε is 0.55 + 7.1i for the polarisation that absorbs most. The sphere's plasmon needs ε₁ near −3.5 and a small ε₂.", "From 3.79 eV to 4.56 eV, ε₁ is negative for one polarisation and positive for another, and that is the widest of several such stretches. But to count as hyperbolic it has to be larger in size than ε₂ in both, and no such range is 0.05 eV wide. Within that stretch it comes nearest at 4.21 eV, where ε is 4.5 + 16i across c and −3.4 + 12i along c."]}, "run_times": {"this_property": ["r²SCAN single point with independent-particle optics (6 atoms, 700 k-points, 43 empty bands, k·p interpolation between the k-points): 10 min on 4 vCPUs (AMD EPYC)."]}}